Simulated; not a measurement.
{"formula": "BaAg2Ge2", "space_group": "I4/mmm", "property": "phonon-limited electrical resistivity", "method": {"name": "Harmonic phonons and their coupling to the electrons by linear response in r²SCAN, without spin–orbit coupling, and then the Boltzmann equation, whose result our own script scales to the converged plasma energy", "program": "dft", "known_error": "In our tests it gave 0.35 to 1.6 times the measured resistivities of 37 compounds, and typically 0.85 times."}, "notes": ["The mesh of phonons stands for a supercell 13 Å wide. The electrons' smearing of 0.4 eV, with which the phonons were calculated, can hide a weak charge-density wave. For the sums over the Fermi surface, the phonons and their coupling were interpolated onto a much denser mesh.", "The resistivity that is given without an axis is the inverse of the conductivity's mean over directions, the mean free path is a mean too, and the plasma energy a root mean square.", "In our tests on 20 superconductors, λ in r²SCAN was typically 1.5 times the value inferred from experiment."], "caution": "Some of these results are doubtful; see the notes after them.", "structure": {"cell": {"a": 4.63, "c": 10.726}, "sites": [["Ba", "2a", 0, 0, 0], ["Ag", "4d", 0, 0.5, 0.25], ["Ge", "4e", 0, 0, 0.3831]], "relaxed_in": "r²SCAN", "starting_structure": "a measured one from the Crystallography Open Database"}, "values": {"resistivity_300K_microohm_cm": 17, "resistivity_by_axis_300K_microohm_cm": {"a": 22, "c": 12}, "resistivity_rise_300K_percent_per_K": 0.35, "resistivity_77K_microohm_cm": 3.3, "resistivity_of_8nm_wire_along_best_of_three_axes_300K_microohm_cm": 23, "current_weighted_mean_free_path_300K_nm": 9.3, "drude_lifetime_300K_fs": 11, "electronic_thermal_conductivity_by_wiedemann_franz_300K_W_per_m_K": 43, "plasma_energy_eV": 5.2, "plasma_energy_by_axis_eV": {"a": 4.6, "c": 6.1}, "root_mean_square_fermi_speed_1e6_m_per_s": 0.82, "states_of_both_spins_at_fermi_level_per_eV_per_atom": 0.35, "electron_phonon_coupling_lambda": 0.39, "transport_electron_phonon_coupling": 0.39, "phonon_energy_below_which_half_of_the_transport_coupling_lies_meV": 12, "phonon_energy_below_which_half_of_the_resistivity_at_77K_lies_meV": 9.7}, "ground_state": {"method": "r²SCAN", "program": "dft", "energy_above_hull_meV_per_atom": 17, "magnetic_order": "none"}, "notes_on_the_results": {"notes": ["In μΩ cm, the resistivity is 1207 times the transport coupling, λ_tr, over the square of the plasma energy in eV, times 0.98 for how fully 300 K excites the phonons, and times 0.99 for the rest: the current favours the states that scatter least, and the bands change within kT of the Fermi level. The rise with temperature and the value at 77 K are by Ziman's formula, which at 77 K lay 10 to 80% above the full Boltzmann equation in our tests.", "The wire is a square one along c, the best of three directions at right angles, whose walls scatter every electron diffusely. Wires in other directions may differ: in our two tests on cubic metals, they gave up to 7% more in NiAl, and about twice as much in ReO₃.", "The mean free path isn't scaled to the converged plasma energy, and its convergence with the mesh for the Fermi surface wasn't checked. With an eighth of the points on the mesh for the Fermi surface, the resistivity comes out within 1%, and the wire's differs by under 1%. The full mesh's density of states is within 3% of the converged one. The phonons' own mesh wasn't refined. At q = (0.5, 0, 0.5) in the reciprocal axes of the cell that is given, where a distortion would double the primitive cell, the phonons are merely interpolated, so an instability there could be missed."]}, "run_times": {"this_property": ["r²SCAN single point, 2 runs (5 atoms): 3 s (75 k-points) and 10 s (864 k-points) on 4 vCPUs (AMD EPYC).", "r²SCAN relaxation (5 atoms, 400 k-points, 4 steps): 11 s on 4 vCPUs (AMD EPYC).", "r²SCAN relaxation (5 atoms, 864 k-points, 4 steps): 5 s on 16 vCPUs (AMD EPYC).", "r²SCAN DFPT electron–phonon coupling with its ground state, Boltzmann resistivity and Eliashberg equations (5 atoms, 432 k-points, 16-point q-mesh, 8,192-point fine k- and q-mesh): 25 min on 60 vCPUs (Intel Xeon).", "Together these used 25 vCPU-hours."]}}